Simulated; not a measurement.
{"formula": "Cu2Ga2SeS3", "space_group": "C2", "property": "point defect", "of": {"defect": "Se on S's site", "site": ["S", "4c", 0.2498, 0.2355, 0.2522]}, "method": {"name": "HSE06 supercell at one k-point, with the atoms held where r²SCAN left them after a search in PBEsol, and corrected for its size", "program": "VASP 6.6.1, with our DFT code for the band gap and the permittivities, and pydefect 0.10.1 for the correction", "known_error": "This sort of defect wasn't checked systematically, but donors' levels deeper than 0.1 eV were 0.3 eV from measured ones on average, and anion vacancies' 0.5 eV."}, "notes": ["VASP then ran HSE06 on one of the defect's structures and on the perfect cell, with the atoms held. Those are the states that were stable in r²SCAN or might become so, and the hybrid hasn't tested any other charge. The valence-band top is the perfect cell's highest level, moved by r²SCAN's step from its k-point to the true top, and the gap of 1.9 eV is HSE06's by our DFT code.", "An electron that might trap itself beside it wasn't sought. Only the nearest neighbours are listed, so longer bonds may be left out.", "The remaining notes are on the crystal's structure and ground state.", "r²SCAN puts Cu's and Ag's filled d levels too high, so such a compound's gap is typically 0.6 to 1.1 eV too narrow, and can close."], "structure": {"cell": {"a": 11.926, "b": 5.38, "c": 5.397, "beta": 116.67}, "sites": [["Cu", "4c", 0.1324, 0, 0.8679], ["Ga", "4c", 0.1267, 0.4804, 0.3825], ["Se", "2a", 0, 0.7444, 0], ["S", "2b", 0, 0.2353, 0.5], ["S", "4c", 0.2498, 0.2355, 0.2522]], "relaxed_in": "r²SCAN", "starting_structure": "a calculated one from the Open Quantum Materials Database"}, "values": {"host_band_gap_eV": 1.93, "stable_charges": [0], "transition_levels": []}, "ground_state": {"method": "r²SCAN", "program": "our DFT code", "energy_above_hull_meV_per_atom": 5, "magnetic_order": "none"}, "notes_on_the_results": {"notes": ["Charges from +2 to −2 were calculated, in a supercell of 48 atoms whose images lie 10.0 Å apart. There, at one mean-value k-point, away from Γ, VASP relaxed 16 defect structures with PBEsol, and then, with r²SCAN, the best at each charge that the defect held. A relaxation stops, often at its first step in the second functional, once it is predicted to gain under 4 meV more in the first or 8 meV in the second, and that gain is counted. One that runs out of steps may have up to 50 meV left. The size correction (after Kumagai and Oba) uses a static permittivity of 9.9 to 10.7 by axis. Of two sites it is on the one that is lowest at a charge of 0, by 0.03 eV in PBEsol. Its other charges were started only there, and on another site its levels may differ.", "The defect is neutral at every Fermi level, with no level found in the gap. No positive state was found to be stable in the gap. No negative state was found to be stable in the gap.", "Counting from the valence-band top, the study from r²SCAN's energies, in the same gap, has no level in the gap.", "At a charge of 0, it has 2 Ga at 2.40 Å and 2 Cu at 2.41 Å, where S had 2 Cu at 2.29 Å and 2 Ga at 2.31 Å."]}, "run_times": {"this_property": ["Our DFT code, r²SCAN single point (8 atoms, 60 k-points): 6 s on 4 vCPUs (AMD EPYC).", "Our DFT code, HSE06 single point (8 atoms, 5×5×5 k-mesh): 72 s on 16 vCPUs (AMD EPYC).", "Our DFT code, r²SCAN single point with band energies (8 atoms, 128 k-points, bands at 4 k-points): 9 s on 4 vCPUs (AMD EPYC).", "Our DFT code, r²SCAN DFPT Γ-point phonons, permittivity and Born charges with their ground state (8 atoms, 128 k-points, 432-point k-mesh for the density and further k-points of its own for the field's response): 2.0 min on 16 vCPUs (AMD EPYC).", "pydefect, finite-size charge corrections, 13 runs: 2 to 3 s each on 4 vCPUs (AMD EPYC), summing to 27 s.", "Its runs, timed or not, include those on the perfect crystal, and the semilocal search for the defect's structures."]}}